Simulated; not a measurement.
{"formula": "Ca2InRuO6", "space_group": "P2_1/c", "property": "magnetic ground state among collinear orders", "method": {"name": "r²SCAN", "program": "dft", "known_error": "On insulators without a U in our tests, it told rightly whether a magnet has a net moment or is an antiferromagnet in 124 of 135, missed measured ordered moments by 0.4 μB on average, and gave an order to 9 of 22 that really have none. Its competing phases and elements may have used one too. Put on one zero, their energies agreed within 0.13 meV per atom in nine of ten, but about one magnetic run in fifty ended in another state."}, "notes": ["The moments are spins alone, and a site's is that within a sphere whose radius is about 0.4 of its atom's shortest bond. That holds only a third to three quarters of a 4d or 5d ion's spin.", "A label such as O1 counts that element's sites, in the structure's order."], "caution": "Some of these results are doubtful; see the notes after them.", "values": {"magnetic_order": "antiferromagnetic", "kind_of_order_is_decided_in_this_method": true, "net_moment_μB_per_formula_unit": 0.0, "site_moments_μB": {"Ru": [1.59, -1.59], "O1": [0.11, -0.11], "O2": [0.11, -0.11], "O3": [0.11, -0.11]}, "list_of_orders": [{"order": "the ground state's order (spins opposed in all of the Ru–Ru pairs at 5.46 Å, half at 5.55 Å and all at 5.68 Å)", "energy_meV_per_magnetic_atom": -12.8}, {"order": "spins opposed in none of the Ru–Ru pairs at 5.46 Å, half at 5.55 Å and all at 5.68 Å", "energy_meV_per_magnetic_atom": -11.7}, {"order": "spins opposed in none of the Ru–Ru pairs at 5.46 Å, all at 5.55 Å and none at 5.68 Å", "energy_meV_per_magnetic_atom": -10.4}, {"order": "spins opposed in all of the Ru–Ru pairs at 5.46 Å, half at 5.55 Å and none at 5.68 Å", "energy_meV_per_magnetic_atom": -8.4}, {"order": "parallel spins", "energy_meV_per_magnetic_atom": 0}]}, "structure": {"cell": {"a": 5.462, "b": 5.677, "c": 9.534, "beta": 124.8}, "sites": [["Ca", "4e", 0.2644, 0.0587, 0.7486], ["In", "2a", 0, 0, 0], ["Ru", "2d", 0.5, 0, 0.5], ["O", "4e", 0.1575, 0.039, 0.2628], ["O", "4e", 0.2611, 0.6884, 0.0516], ["O", "4e", 0.3756, 0.2138, 0.0585]], "relaxed_in": "r²SCAN", "starting_structure": "a calculated one from the Alexandria database"}, "ground_state": {"method": "r²SCAN", "program": "dft", "energy_above_hull_meV_per_atom": 0}, "notes_on_the_results": {"notes": ["By their coarse meshes of k-points, the list's energies can be several meV off.", "Spins are opposed in all of the Ru–Ru pairs at 5.46 Å and in half at 5.55 Å. The spins form alternating (1 1 −1) layers, 3.9 Å apart.", "This is the lowest state found from nine collinear starts. The list's distances and energies, per Ru, are from rougher runs with fewer k-points, on the structure relaxed from parallel spins. With the full k-points, and relaxed only where that promised a gain, this state lies 12.5 meV per Ru below parallel spins. Relaxing this order promised next to no gain, so its structure is the one to which the parallel start relaxed. The list leaves out further states, from −5.7 up.", "Without a U, the gap in r²SCAN of a compound with moments on an open d shell can be several times too narrow.", "The ground state leaves out spin–orbit coupling, which is strong on Ru, and can change or remove the moments, and with them the order and any gap."]}}